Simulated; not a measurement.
{"formula": "La2PI2", "space_group": "P-3m1", "property": "plasma frequency and Fermi velocity", "method": {"name": "r²SCAN+rVV10", "program": "The DFT code and BoltzTraP2 26.3.1", "known_error": "In our tests on 28 metals, its plasma frequencies missed the measured ones by 13% in the median and were mostly too high, most of all in the magnets Fe and FeSn, at 1.7 and 2.6 times the measured."}, "notes": ["BoltzTraP2 interpolated the bands from 303 irreducible k-points. The sums over the Fermi surface are at 300 K, without spin–orbit coupling. The plasma frequency is Drude's, unscreened. All electrons are taken to have one mean free path λ, which isn't calculated. Correlations that make electrons heavier are left out."], "values": {"plasma_frequency_eV": 2.68, "rms_fermi_velocity_1e5_m_per_s": 5.31, "resistivity_times_mean_free_path_1e-16_ohm_m2": 36.7, "lowest_plasma_frequency_eV": 0.47, "highest_plasma_frequency_eV": 3.27, "resistivity_times_mean_free_path_along_best_axis_1e-16_ohm_m2": 24.7, "resistivity_times_mean_free_path_along_worst_axis_1e-16_ohm_m2": null}, "structure": {"cell": {"a": 4.321, "c": 10.914}, "sites": [["La", "2d", "1/3", "2/3", 0.1479], ["P", "1a", 0, 0, 0], ["I", "2d", "1/3", "2/3", 0.6569]], "relaxed_in": "r²SCAN+rVV10", "starting_structure": "a calculated one from the Materials Project"}, "ground_state": {"method": "r²SCAN+rVV10", "program": "dft", "energy_above_hull_meV_per_atom": 0, "magnetic_order": "none"}, "notes_on_the_results": {"notes": ["The plasma frequency is 3.27 eV in the ab plane and 0.47 along c, with a root mean square of 2.68.", "The resistivity times λ is 24.7 × 10⁻¹⁶ Ω m² in the ab plane and 1200 along c, with a harmonic mean of 36.7. A product of over 999 isn't given as a value, since it is only rough, and the k-mesh's noise can make it far too low."]}, "run_times": {"this_property": ["r²SCAN+rVV10 single point with band energies, 2 runs (5 atoms, 243 k-points): 9 s (bands at 119 k-points) and 10 s (bands at 68 k-points) on 4 vCPUs (AMD EPYC).", "r²SCAN+rVV10 single point with band energies, 3 runs (5 atoms, 243 k-points): from 8 s (bands at 303 k-points) to 10 s (bands at 320 k-points) on 16 vCPUs (AMD EPYC), summing to 28 s.", "BoltzTraP2, band interpolation and Boltzmann transport, 3 runs (5 atoms, 1 band): from 2 s (303 irreducible k-points) to 4 s (68 irreducible k-points) on 4 vCPUs, summing to 9 s.", "Together these used 9.3 vCPU-minutes."]}}